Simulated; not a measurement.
{"formula": "Lu2PoS2", "space_group": "Immm", "property": "relaxed structure and formation energy", "method": {"name": "r²SCAN+rVV10", "program": "our DFT code", "known_error": "On compounds with a large volume per atom in our tests, it missed measured formation enthalpies by 0.06 eV per atom and volumes by 1.7% on average."}, "notes": ["A learned potential took the relaxation's first steps, and DFT finished it. No distortion of lower symmetry was looked for, except any that an order of spins or orbitals brings, so the crystal may be unstable against one.", "The values with spin–orbit coupling rest on a further run, with no atom moved. All the others leave it out. In our tests on six compounds, our DFT code and VASP differed by 0.01 eV per atom on average in the coupling's effect on the formation energy.", "The hull is built from a list of measured and predicted phases of these elements, in the same method. Most of those were relaxed by a learned potential and then loosely by DFT, which in a few left the potential's cell as it was.", "Without spin–orbit coupling, which lowers free atoms of Tl, Pb, Bi and Po, the cohesive energy is too high.", "The density takes Po's mass number as 209.", "Nearly all the compounds of Po from which the hull is built are copies of like elements' compounds, so a missing competing phase is likelier than usual.", "Polonium has no stable isotope, so this crystal is radioactive.", "Without spin–orbit coupling, the gap in r²SCAN+rVV10 of a compound of Pb, Bi or Po can be far wider than the real one, as it is in PbTe and Bi₂Te₃.", "With spin–orbit coupling a gap in r²SCAN+rVV10 is usually too narrow, so it needn't be nearer the real one than the gap without."], "structure": {"cell": {"a": 4.111, "b": 5.235, "c": 13.282}, "sites": [["Lu", "4i", 0, 0, 0.1706], ["Po", "2b", 0, 0.5, 0.5], ["S", "4j", 0.5, 0, 0.2988]], "relaxed_in": "r²SCAN+rVV10", "before_relaxation": {"source": "a guess, made by putting other elements into another crystal's structure, with its cell estimated from like compounds, by learned potentials and a fit to DFT's volumes", "space_group": "Immm", "cell": {"a": 4.102, "b": 5.288, "c": 13.235}, "sites": [["Lu", "4i", 0, 0, 0.1723], ["Po", "2b", 0, 0.5, 0.5], ["S", "4j", 0.5, 0, 0.3007]]}}, "values": {"formation_energy_eV_per_atom": -1.937, "energy_above_hull_meV_per_atom": 21, "cohesive_energy_eV_per_atom": 5.49, "band_gap_eV": 1.64, "gap_is_direct": false, "least_direct_gap_eV": 1.99, "density_g_per_cm3": 7.24, "volume_Å3_per_atom": 28.58, "magnetic_order": "none", "formation_energy_with_spin_orbit_eV_per_atom": -1.893, "band_gap_with_spin_orbit_eV": 1.26, "least_direct_gap_with_spin_orbit_eV": 1.78, "dimensions_of_bonding": 3, "is_polar": false, "nearest_neighbours_Å": {"Lu–S": 2.65, "Lu–Po": 3.06}, "neighbours": {"Lu": "4 S (2 at 2.65 and 2 at 2.67 Å) and 2 Po at 3.06 Å [LuS₄, all to one side, with angles of 84, 101 and 162°]", "Po": "4 Lu at 3.06 Å [square, angles 84 to 96°]", "S": "4 Lu (2 at 2.65 and 2 at 2.67 Å)"}, "shortest_distances_of_other_pairs_Å": {"Lu–Lu": 3.94}, "lowest_mixture_of_other_formulas": [{"formula": "Lu2S3", "space_group": "Fddd", "share_of_atoms": 0.667, "formation_energy_eV_per_atom": -2.335, "structure_is_by_analogy": true}, {"formula": "Lu2Po3", "space_group": "Fddd", "share_of_atoms": 0.333, "formation_energy_eV_per_atom": -1.201, "structure_is_by_analogy": true}], "energy_above_that_mixture_meV_per_atom": 21}, "notes_on_the_results": {"notes": ["Through its 4 S, Lu shares edges with 4 Lu, and corners with 4 Lu (Lu–S–Lu 101 to 162°). That count leaves out Po.", "The formation energy is relative to hcp Lu (ferromagnetic in r²SCAN+rVV10, unlike the real metal; the moments lower that metal by about 25 meV per Lu atom), simple cubic Po and orthorhombic S₈.", "Another structure of this formula, one built by analogy with a form of Nd₂TeS₂, in space group P-3m1, lies 32 meV per atom above the crystal.", "The relaxed crystal is itself among the listed phases, one built by analogy with a form of Tm₂TeS₂.", "No moments survive from a start with parallel spins.", "The band gap is indirect, from Γ to a point near k = (0.28, 0, 1). The least direct gap lies at a point near k = (0.36, 0, 1). Here k is in the reciprocal axes of the conventional cell."]}, "run_times": {"relaxation_and_ground_state": ["The learned potential PET-MAD, first guess at the structure, which DFT may not use (5 atoms): 13 s on 4 vCPUs (AMD EPYC).", "Our DFT code, r²SCAN+rVV10 single point, 3 runs (5 atoms): from 6 s (48 k-points) to 33 s (72 k-points, spin-polarised) on 4 vCPUs, summing to 61 s.", "Our DFT code, r²SCAN+rVV10 relaxation (5 atoms, 72 k-points, 6 steps): 69 s on 4 vCPUs (Intel Xeon).", "Our DFT code, r²SCAN+rVV10 single point with band energies, 3 runs (5 atoms, 72 k-points): from 15 s (bands at 21 k-points) to 29 s (bands at 78 k-points) on 4 vCPUs (Intel Xeon), summing to 65 s.", "Our DFT code, r²SCAN+rVV10+SOC single point with band energies (5 atoms, 48 k-points, bands at 11 k-points): 26 s on 4 vCPUs (AMD EPYC).", "Our DFT code, r²SCAN+rVV10+SOC single point with band energies (5 atoms, 48 k-points, with a search for the band edges over many further k-points): 47 s on 16 vCPUs (AMD EPYC).", "Together these used 28 vCPU-minutes."]}}